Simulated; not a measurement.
{"title": "On ScF₃(100) at its sixfold site, one Sc atom takes 2 HCOO in exchange for the surface's halide", "sort": "ligand exchange", "process": "A model of a step in thermal atomic layer etching. Materials and reagents are varied systematically, so this pair needn't be a known or workable etch.", "surface": "ScF₃(100) at its sixfold site. The reacting atom is one of the top Sc atoms, chosen for its bonds to F. It starts with 6 F as neighbours, of which 1 F is terminal.", "notation": "Each energy is that of its equation's right side less the left, so it's negative where energy is released. What isn't in square brackets is a gas.", "series": [{"series": "On fluorides and fluorinated surfaces, a metal atom takes 2 HCOO in exchange for the surface's halide", "what_changes": "the surface", "here": "ScF₃(100) at its sixfold site"}, {"series": "On ScF₃(100) at its sixfold site, one Sc atom takes 2 of an anionic ligand in exchange for the surface's halide", "what_changes": "the ligand", "here": "HCOO"}, {"series": "On ScF₃(100) at its sixfold site, one Sc atom takes one HCOO after another", "what_changes": "their number", "here": 2}], "method": {"slab": "The slab was cut from the crystal, at r²SCAN+rVV10's lattice, as a stoichiometric and nonpolar one whose ending the learned potential PET-MAD chose. Both its sides were relaxed in r²SCAN+rVV10 before its lowest atoms were held. For this record DFT relaxed all but the 35 held atoms of the slab's 120 (Sc₃₀F₉₀), in a periodic cell of 12.72 by 12.72 Å at 90° (1.62 nm²) that is 32.5 Å high.", "dft": "Plane-wave PAW DFT in our DFT code, with a cutoff of 570 eV (around which the plane waves fade out), the Γ point alone, Gaussian smearing of 0.02 eV and a dipole correction. Each gas is one molecule in a box, at the same cutoff. Structures were converged on r²SCAN+rVV10's own forces, to 0.03 eV/Å unless a doubt says otherwise, by our optimiser, in which a learned potential only chooses the next point. Each energy is then a single point with a search for lower electronic states, magnetic ones included. The values in HSE06-D3(BJ), rev-vdW-DF2, RPBE and ωB97M-V are such single points on r²SCAN+rVV10's structures, and not those methods' own minima or saddles. RPBE has no dispersion term, so can put a state that dispersion binds, as it does a large adsorbed molecule, far too high.", "search": "Each changed surface was searched with the potential PET-MAD-S 1.6, learned from r²SCAN without spin, with D3(BJ) added, in 144 to 672 relaxations from random starts, short hot dynamics, ligands placed anew and hops of anions. Only forms in which every ligand is whole and bonded to the reacting atom, and no other metal atom has moved by over 1.6 Å, were counted. Those counts include a deeper search, from new starts and with more moves of anions, for the surface with 2 HCOO on its Sc atom and 2 F fewer and the surface without its Sc atom and 3 F. The vacancy was also searched without the limit on moves, which gained 0.1 eV at most. Molecules' shapes and spins were searched with the learned potential OrbMol-v2. DFT relaxed the lowest one or few of each, and its own lowest is given. A lower form may exist.", "crystal": "The bulk crystal is ScF₃ in the space group Pm-3m, relaxed in r²SCAN+rVV10, with a 5×5×5 mesh of k-points."}, "known_errors": ["This sort missed our check against the temperatures at which chlorosilanes and TiCl₄ begin to etch fluoride powders, which tests only an order. Over 17 cases, the energy of an atom's whole removal from one flat face in r²SCAN+rVV10 put 28 of 38 like pairs (74%) in the measured order, where the mark was 75% and chance gives 50%. Those cases rest on seven slabs, and no other ligand or sort of surface was tested.", "A search with twice the effort and another seed led DFT to a form of one of the changed surfaces over 0.1 eV lower in 11 of 46 repeated cases (by up to 1.33 eV). Those repeats were made without any deeper search. On halides, slabs with 1.5 to 2.1 times the atoms changed 12 cases' energies by 0.076 eV on average (2.1% of their mean size), and by at most 0.22. VASP, on the same structures and where it found the same total moments, changed 26 cases' energies by 0.035 eV on average (1.3% of their mean size), and by at most 0.18. A finer k-mesh changed 24 cases' energies by 0.007 eV on average (0.2% of their mean size), and by at most 0.08.", "With two or more ligands on the atom, one search alone can miss a far lower form. ", "Molecules and crystals passed our check of the changes between like cases, against measured or tabulated enthalpies, which include the vibrations that these energies lack. r²SCAN+rVV10's mean errors, with their shares of the enthalpies' mean size, were 0.17 eV (5%) for 19 sublimations of halides, 0.10 eV (9%) for 13 gaseous dimers and adducts, 0.31 eV (33%) for 9 gas reactions that each exchange two to four F for Cl (half of it from InF₃ alone) and 0.33 eV (35%) for 4 reactions that form gaseous acetylacetonates. In the first two groups its values mostly lie above the enthalpies. On r²SCAN+rVV10's structures the four shares were 4, 8, 50 and 52% in HSE06-D3(BJ); 11, 10, 39 and 46% in rev-vdW-DF2; 43, 42, 41 and 53% in RPBE; 4, 5, 35 and 24% in ωB97M-V.", "Energies are electronic ones, extrapolated to no smearing, with no zero-point, thermal or entropy terms and no spin–orbit coupling. They hold for this slab and coverage, and the slab's size wasn't varied for this case.", "These are differences between minima. No barrier was calculated, nor any decomposition of the ligands, and each gas is the one written molecule, though some would condense or form larger ones."], "doubts": ["Some of these results are doubtful; see the notes after them."], "values": [{"quantity": "energy to take up the last ligand from its acid", "definition": "[the surface with 1 HCOO on its Sc atom and 1 F fewer] + HCOOH → [the surface with 2 HCOO on its Sc atom and 2 F fewer] + HF", "eV": {"r²SCAN+rVV10": -0.17, "HSE06-D3(BJ)": -0.07, "rev-vdW-DF2": 0.03, "RPBE": 0.64, "ωB97M-V": -0.19}, "agreement": "The 4 methods with dispersion lie on both sides of zero, and span 0.22 eV, or 129% of r²SCAN+rVV10's value. RPBE, without dispersion, has the opposite sign to r²SCAN+rVV10."}, {"quantity": "energy for the atom to leave with its ligands", "definition": "[the surface with 2 HCOO on its Sc atom and 2 F fewer] → [the surface without its Sc atom and 3 F] + ScF(HCOO)₂", "eV": {"r²SCAN+rVV10": 5.02, "HSE06-D3(BJ)": 5.41, "rev-vdW-DF2": 4.61, "RPBE": 3.71, "ωB97M-V": 5.12}, "agreement": "The 4 methods with dispersion agree on the sign, and span 0.80 eV, or 16% of r²SCAN+rVV10's value. RPBE, without dispersion, has the same sign as r²SCAN+rVV10."}, {"quantity": "energy for the atom to leave as its plain halide", "definition": "[the starting surface] → [the surface without its Sc atom and 3 F] + ScF₃", "eV": {"r²SCAN+rVV10": 4.58, "HSE06-D3(BJ)": 5.08, "rev-vdW-DF2": 4.35, "RPBE": 4.2, "ωB97M-V": 4.59}, "agreement": "The 4 methods with dispersion agree on the sign, and span 0.73 eV, or 16% of r²SCAN+rVV10's value. RPBE, without dispersion, has the same sign as r²SCAN+rVV10."}, {"quantity": "energy of the whole removal from this site", "definition": "[the starting surface] + 2 HCOOH → [the surface without its Sc atom and 3 F] + ScF(HCOO)₂ + 2 HF", "eV": {"r²SCAN+rVV10": 4.1, "HSE06-D3(BJ)": 4.61, "rev-vdW-DF2": 4.01, "RPBE": 4.11, "ωB97M-V": 4.12}, "agreement": "The 4 methods with dispersion agree on the sign, and span 0.60 eV, or 15% of r²SCAN+rVV10's value. RPBE, without dispersion, has the same sign as r²SCAN+rVV10."}, {"quantity": "energy of the whole removal from the bulk crystal", "definition": "[one Sc atom's share of the bulk crystal] + 2 HCOOH → ScF(HCOO)₂ + 2 HF", "eV": {"r²SCAN+rVV10": 3.29, "HSE06-D3(BJ)": 3.23, "rev-vdW-DF2": 2.94, "RPBE": 2.39, "ωB97M-V": 3.31}, "agreement": "The 4 methods with dispersion agree on the sign, and span 0.37 eV, or 11% of r²SCAN+rVV10's value. RPBE, without dispersion, has the same sign as r²SCAN+rVV10."}], "states": {"about": "All of these are r²SCAN+rVV10's, unless a key names another method. An atom's number is its place in the cell, and a bonded neighbour is any atom within about 1.3 times the sum of the covalent radii. A slab's gap and edges are those of the whole thin slab at its k-points, surface states and underside included, so they aren't the material's own. Where a molecule has no bound empty level, its LUMO is a state of its box. The dipole is the whole cell's, and is positive where its positive end is on top. Numbers differ from state to state. Positions are those of the reacting atom, its ligands and their bonded neighbours, or of the atoms around a vacancy, with the vacuum along +z.", "each": [{"state": "the starting surface", "formula": "Sc₃₀F₉₀", "bonded_neighbours_Å": {"Sc30": "F115 1.83, F93 2.07, F106 2.07, F110 2.07, F92 2.07, F90 2.15"}, "bonds_that_tie_it_to_the_surface_Å": {"Sc30": [2.07, 2.07, 2.07, 2.07, 2.15]}, "bader_charges_e": {"Sc30": 2.25}, "gap_eV": {"r²SCAN+rVV10": 5.96, "HSE06-D3(BJ)": 7.66}, "band_edges_from_the_vacuum_eV": {"r²SCAN+rVV10": {"highest_filled": -10.08, "lowest_empty": -4.12}, "HSE06-D3(BJ)": {"highest_filled": -11.18, "lowest_empty": -3.52}}, "dipole_e_Å": 0.01, "positions_Å": "Sc30 0.02 -0.01 16.37; F90 0.09 -0.13 14.22; F92 -1.93 0.63 16.08; F93 -0.62 -1.97 16.28; F106 1.97 -0.67 16.30; F110 0.68 1.93 16.11; F115 -0.08 0.12 18.19"}, {"state": "the surface with 1 HCOO on its Sc atom and 1 F fewer", "formula": "Sc₃₀CHO₂F₈₉", "other_starts_relaxed_by_dft_lie_higher_by_eV": [0.12], "bonded_neighbours_Å": {"Sc30": "F92 2.00, F110 2.04, F93 2.04, F90 2.05, F106 2.08, O120 2.05"}, "bonds_that_tie_it_to_the_surface_Å": {"Sc30": [2.0, 2.04, 2.04, 2.05, 2.08]}, "ligands'_bonds_to_metal_atoms_Å": ["HCOO: O120–Sc30 2.05, O122–Sc23 2.09"], "rise_from_its_starting_place_Å": -0.2, "bader_charges_e": {"Sc30": 2.27, "O120": -1.27, "O122": -1.27, "sum over the ligands": -0.69}, "gap_eV": {"r²SCAN+rVV10": 5.22, "HSE06-D3(BJ)": 6.77}, "dipole_e_Å": 0.48}, {"state": "the surface with 2 HCOO on its Sc atom and 2 F fewer", "formula": "Sc₃₀C₂H₂O₄F₈₈", "other_starts_relaxed_by_dft_lie_higher_by_eV": [0.12, 0.2, 0.21], "bonded_neighbours_Å": {"Sc30": "F92 2.01, F90 2.03, F109 2.05, F93 2.07, O119 2.05, O123 2.07"}, "bonds_that_tie_it_to_the_surface_Å": {"Sc30": [2.01, 2.03, 2.05, 2.07]}, "ligands'_bonds_to_metal_atoms_Å": ["HCOO: O119–Sc30 2.05, O121–Sc27 2.12", "HCOO: O123–Sc30 2.07, O125–Sc23 2.09"], "rise_from_its_starting_place_Å": -0.2, "bader_charges_e": {"Sc30": 2.26, "O119": -1.3, "O121": -1.24, "O123": -1.28, "O125": -1.27, "sum over the ligands": -1.42}, "gap_eV": {"r²SCAN+rVV10": 5.31, "HSE06-D3(BJ)": 6.88}, "band_edges_from_the_vacuum_eV": {"r²SCAN+rVV10": {"highest_filled": -8.47, "lowest_empty": -3.16}, "HSE06-D3(BJ)": {"highest_filled": -9.43, "lowest_empty": -2.55}}, "dipole_e_Å": 0.89, "positions_Å": "Sc23 -3.78 1.26 15.98; Sc27 4.52 -1.53 15.86; Sc30 -0.13 0.07 16.17; F90 0.30 -0.17 14.21; F92 -1.92 0.64 15.44; F93 -0.76 -1.89 16.26; F109 0.59 1.99 16.14; O119 1.70 -0.56 16.82; C120 2.41 -0.85 17.83; O121 3.58 -1.27 17.75; H122 1.98 -0.72 18.83; O123 -0.94 0.40 18.05; C124 -2.06 0.70 18.56; O125 -3.11 0.94 17.94; H126 -2.10 0.76 19.66"}, {"state": "HCOOH", "formula": "CH₂O₂", "bonded_neighbours_Å": {"H1": "O2 0.97"}, "bader_charges_e": {"H1": 0.59, "O4": -1.21}}, {"state": "HF", "formula": "HF", "bonded_neighbours_Å": {"H1": "F2 0.92"}, "bader_charges_e": {"H1": 0.72, "F2": -0.72}}, {"state": "the surface without its Sc atom and 3 F", "formula": "Sc₂₉F₈₇", "other_starts_relaxed_by_dft_lie_higher_by_eV": [0.13, 0.51, 0.78], "bonded_neighbours_Å": {"F88": "Sc20 1.85", "F90": "Sc23 2.02, Sc24 2.17", "F111": "Sc27 1.95, Sc17 2.05", "Sc27": "F111 1.95, F102 2.03, F103 2.04, F97 2.08, F108 2.09, F96 2.12", "Sc21": "F63 1.96, F104 2.03, F92 2.07, F105 2.10, F107 2.10, F91 2.10", "Sc28": "F110 1.83, F106 2.11, F83 2.11, F103 2.11, F99 2.13, F104 2.16", "Sc24": "F72 1.96, F108 2.04, F98 2.06, F91 2.09, F97 2.09, F90 2.17", "Sc17": "F51 1.96, F81 2.00, F82 2.02, F80 2.03, F73 2.05, F111 2.05"}, "gap_eV": {"r²SCAN+rVV10": 5.52, "HSE06-D3(BJ)": 7.12}, "dipole_e_Å": 1.14, "positions_Å": "Sc17 3.83 -1.26 11.92; Sc21 11.31 -4.97 15.66; Sc24 7.96 -2.74 15.91; Sc27 4.99 -1.30 15.62; Sc28 2.59 -4.58 16.35; F88 0.06 -0.02 14.17; F90 8.70 -0.74 16.27; F111 3.99 -1.08 13.96"}, {"state": "ScF(HCOO)₂", "formula": "ScC₂H₂O₄F", "bonded_neighbours_Å": {"Sc1": "F2 1.82, O7 2.13, O5 2.13, O3 2.13, O9 2.13, C8 2.45, C4 2.45"}, "bader_charges_e": {"Sc1": 2.13, "F2": -0.7, "O3": -1.24, "O5": -1.24, "O7": -1.24, "O9": -1.24}, "homo_lumo_gap_eV": {"r²SCAN+rVV10": 5.8, "HSE06-D3(BJ)": 7.34}, "positions_Å": "Sc1 8.18 9.65 9.10; F2 8.59 10.39 10.72; O3 9.33 10.45 7.50; C4 8.31 11.11 7.14; O5 7.22 11.00 7.77; H6 8.37 11.78 6.27; O7 6.67 8.16 9.22; C8 7.57 7.28 9.10; O9 8.78 7.61 8.95; H10 7.30 6.21 9.12"}, {"state": "ScF₃", "formula": "ScF₃", "bonded_neighbours_Å": {"Sc1": "F3 1.84, F4 1.84, F2 1.84"}, "bader_charges_e": {"Sc1": 2.16, "F4": -0.72}}]}, "notes_on_the_results": {"doubts": ["In the surface without its Sc atom and 3 F, 3 atoms that lay over 6 Å from the site have moved by over 0.9 Å, so its energy includes a wider rearrangement, and may depend on the cell.", "Against the bulk crystal the vacancy costs 0.81 eV in r²SCAN+rVV10 but 1.38 in HSE06-D3(BJ), so its form may be peculiar to the former."]}, "run_times": ["r²SCAN+rVV10 relaxation in our DFT code, with the learned potential PET-MAD choosing the steps, 17 runs (116 to 126 atoms): 50 to 272 s each on 16 vCPUs (AMD EPYC, Intel Xeon).", "r²SCAN+rVV10 single point in our DFT code, with a search for lower electronic states, 17 runs (116 to 126 atoms): 88 to 413 s each on 16 vCPUs (AMD EPYC, Intel Xeon, Intel Xeon 6975P-C, Intel Xeon Platinum 8259CL).", "search for low forms with the learned potential PET-MAD and D3(BJ), 7 runs (116 to 126 atoms): 2,162 to 8,216 s each on 16 vCPUs (AMD EPYC, Intel Xeon).", "search for low forms with the learned potential PET-MAD and D3(BJ) (120 atoms): 2,358 s on 32 vCPUs (AMD EPYC).", "rev-vdW-DF2 single point in our DFT code, with a search for lower electronic states, 5 runs (116 to 126 atoms): 53 to 187 s each on 16 vCPUs (AMD EPYC, Intel Xeon 6975P-C, Intel Xeon Platinum 8259CL).", "RPBE single point in our DFT code, with a search for lower electronic states, 5 runs (116 to 126 atoms): 38 to 118 s each on 16 vCPUs (AMD EPYC, Intel Xeon).", "HSE06-D3(BJ) single point in our DFT code, with a search for lower electronic states, 3 runs (120 to 126 atoms): 21 to 24 s each on one H100.", "ωB97M-V single point in our DFT code, with a search for lower electronic states, 2 runs (116 to 120 atoms): 48 to 54 s each on one H200.", "ωB97M-V single point in our DFT code, with a search for lower electronic states, 2 runs (123 to 126 atoms): 63 to 70 s each on one H100.", "search for a molecule's low forms with the learned potential OrbMol-v2, 4 runs (2 to 10 atoms): 11 to 23 s each on 8 vCPUs (AMD EPYC).", "r²SCAN+rVV10 relaxation of a molecule in our DFT code, with the learned potential OrbMol-v2 choosing the steps, 4 runs (2 to 10 atoms): 12 to 43 s each on 16 vCPUs (AMD EPYC, Intel Xeon).", "r²SCAN+rVV10 single point of a molecule in our DFT code, with a search for lower electronic states, 4 runs (2 to 10 atoms): 32 to 106 s each on 8 vCPUs (AMD EPYC, Intel Xeon).", "rev-vdW-DF2 single point of a molecule in our DFT code, with a search for lower electronic states, 4 runs (2 to 10 atoms): 18 to 51 s each on 8 vCPUs (AMD EPYC, Intel Xeon).", "RPBE single point of a molecule in our DFT code, with a search for lower electronic states, 4 runs (2 to 10 atoms): 9 to 31 s each on 8 vCPUs (AMD EPYC, Intel Xeon).", "HSE06-D3(BJ) single point of a molecule in our DFT code, with a search for lower electronic states, 3 runs (2 to 5 atoms): 19 to 28 s each on 8 vCPUs (AMD EPYC).", "ωB97M-V single point of a molecule in our DFT code, with a search for lower electronic states, 3 runs (2 to 5 atoms): 60 to 72 s each on 8 vCPUs (AMD EPYC).", "HSE06-D3(BJ) single point in our DFT code, with a search for lower electronic states (116 atoms): 19 s on one H200.", "HSE06-D3(BJ) single point of a molecule in our DFT code, with a search for lower electronic states (10 atoms): 43 s on 16 vCPUs (Intel Xeon).", "ωB97M-V single point of a molecule in our DFT code, with a search for lower electronic states (10 atoms): 246 s on 16 vCPUs (Intel Xeon).", "HSE06-D3(BJ) single point in our DFT code, with a search for lower electronic states (116 atoms): 559 s on 16 vCPUs (Intel Xeon).", "ωB97M-V single point in our DFT code, with a search for lower electronic states (116 atoms): 2,511 s on 16 vCPUs (Intel Xeon).", "r²SCAN+rVV10 single point of the bulk crystal in our DFT code, with a search for lower electronic states (4 atoms): 5 s on 16 vCPUs (AMD EPYC).", "rev-vdW-DF2 single point of the bulk crystal in our DFT code, with a search for lower electronic states (4 atoms): 4 s on 16 vCPUs (AMD EPYC).", "RPBE single point of the bulk crystal in our DFT code, with a search for lower electronic states (4 atoms): 5 s on 16 vCPUs (AMD EPYC).", "HSE06-D3(BJ) single point of the bulk crystal in our DFT code, with a search for lower electronic states (4 atoms): 13 s on one H200.", "ωB97M-V single point of the bulk crystal in our DFT code, with a search for lower electronic states (4 atoms): 16 s on one H200."]}